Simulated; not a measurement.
{"formula": "CaNi2Al9", "space_group": "P6/mmm", "property": "Bader charges", "method": {"name": "r²SCAN, with Bader's analysis of the density", "program": "our DFT code", "known_error": "In our tests on over 100 crystals, our DFT code's and VASP's mean charges of an element differed by 0.01 e in the median, and by about 0.3 e at most, in perchlorates, where our DFT code's match a calculation with all the electrons."}, "notes": ["Sites are numbered by element in the order of the structure's list, and are given only where an element's atoms differ by 0.05 e or more.", "A Bader charge is not an oxidation state: in a salt it's usually smaller, and in an alloy it also counts how the atoms share the space.", "Our own script averages the atoms' charges, and gives any maximum of the density on a bond between two like atoms of a non-metal or metalloid to those atoms.", "Electrons between the atoms, as in an electride, count as an atom's unless the density has a maximum there."], "values": {"mean_charges_e": {"Ca": 1.37, "Ni": -4.72, "Al": 0.9}, "charges_of_unlike_sites_e": {"Al1": 1.44, "Al2": 0.63}, "mean_basin_volumes_Å3": {"Ca": 16.2, "Ni": 32.1, "Al": 13.9}}, "structure": {"cell": {"a": 7.846, "c": 3.863}, "sites": [["Ca", "1a", 0, 0, 0], ["Ni", "2c", "1/3", "2/3", 0], ["Al", "3f", 0.5, 0, 0], ["Al", "6m", 0.211, 0.422, 0.5]], "relaxed_in": "r²SCAN", "starting_structure": "a calculated one from the Alexandria database"}, "ground_state": {"method": "r²SCAN", "program": "our DFT code", "energy_above_hull_meV_per_atom": 9, "magnetic_order": "none"}, "run_times": {"this_property": ["Our DFT code, r²SCAN single point with Bader charges (12 atoms, 637 k-points): 64 s on 4 vCPUs (AMD EPYC)."]}}